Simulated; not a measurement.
{"formula": "Sr2BiScO6", "space_group": "P2_1/c", "property": "point defect", "of": {"defect": "Zr on Sc's site"}, "method": {"name": "HSE06 supercell at one k-point, with the atoms held where r²SCAN left them after a search in PBEsol, and corrected for its size", "program": "VASP 6.6.1, with our DFT code for the band gap and the permittivities, and pydefect 0.10.1 for the correction", "known_error": "Twenty donors' levels were 0.13 eV from measured ones on average, but the eight deeper than 0.1 eV were 0.3 off and the worst 1.2."}, "notes": ["Charges from +1 to −3 were calculated, in a supercell of 80 atoms whose images lie 11.6 Å apart. There, at one mean-value k-point, away from Γ, VASP relaxed 17 defect structures with PBEsol, and then, with r²SCAN, the best at each charge that the defect held. A relaxation stops, often at its first step in the second functional, once it is predicted to gain under 4 meV more in the first or 8 meV in the second, and that gain is counted. One that runs out of steps may have up to 50 meV left. The size correction (after Kumagai and Oba) uses a static permittivity of 19 to 22 by axis.", "Where Zr has a partly filled d or f shell, its levels are less sure, since its structures and spins are r²SCAN's, and a hybrid too can misplace such a shell.", "Only the nearest neighbours are listed, so longer bonds may be left out.", "In such a compound of Bi, HSE06's gap may be too wide as well as too narrow, and the levels' depths err with it.", "The remaining notes are on the crystal's structure and ground state.", "The gap in r²SCAN is typically 20 to 30% too narrow, by our tests."], "caution": "Some of these results are doubtful; see the notes after them.", "structure": {"cell": {"a": 5.784, "b": 5.827, "c": 10.031, "beta": 125.2}, "sites": [["Sr", "4e", 0.2572, 0.0334, 0.7501], ["Bi", "2a", 0, 0, 0], ["Sc", "2d", 0.5, 0, 0.5], ["O", "4e", 0.1758, 0.0187, 0.2499], ["O", "4e", 0.2512, 0.7135, 0.0391], ["O", "4e", 0.3257, 0.2134, 0.0391]], "relaxed_in": "r²SCAN", "starting_structure": "a calculated one from the Alexandria database"}, "values": {"host_band_gap_eV": 3.71, "stable_charges": null, "transition_levels": [{"charges": "+1/-1", "above_valence_band_eV": null, "below_conduction_band_eV": null}, {"charges": "-1/-3", "above_valence_band_eV": null, "below_conduction_band_eV": null}]}, "ground_state": {"method": "r²SCAN", "program": "our DFT code", "energy_above_hull_meV_per_atom": 0, "magnetic_order": "none"}, "notes_on_the_results": {"notes": ["VASP then ran HSE06 on four of the defect's structures and on the perfect cell, with the atoms held. Those are the states that were stable in r²SCAN or might become so, and the hybrid hasn't tested any other charge. The valence-band top is the perfect cell's highest level, moved by r²SCAN's step from its k-point to the true top, and the gap of 3.7 eV is HSE06's by our DFT code. These values leave out spin–orbit coupling, which widens the ground state's gap by 0.04 eV.", "The study in r²SCAN has these doubts. At a charge of −1, but for the move of the conduction-band bottom to HSE06's, electrons are bound hardly more deeply than in the perfect crystal, if at all, and may lie on the host. So that charge isn't counted. At a charge of −3, but for the move of the conduction-band bottom to HSE06's, electrons are bound hardly more deeply than in the perfect crystal, if at all, and may lie on the host. So that charge isn't counted. Whether a charge more negative than 0 is stable isn't known, since that turns on an energy that this method can't give. The hybrid ran only on its structures, so a level beside a charge of −1 and −3 isn't settled here either.", "As the Fermi level rises through the gap, the defect's charge seems to go from +1 to −1, then −3. (+1/−1) isn't settled: at a charge of 0, the search for a trapped electron found only one that has at most a quarter of its orbital on any one atom, and whose depth this method can't give. Such a carrier can still be a small polaron that one atom shares with its neighbours. By r²SCAN or r²SCAN+rVV10, with the self-interaction taken out, most that we examined had over two thirds of their orbital on seven atoms. Whatever that state's energy, the charges +1 and −1 cross 3.02 eV above the valence-band top and 0.68 eV below the conduction-band bottom, so the donor level is at least that deep. The charge of −1 may not be stable at all, since the state at a charge of 0 may lie lower. (−1/−3) isn't settled, and came out 3.18 eV above the valence-band top and 0.53 eV below the conduction-band bottom. It takes more than one electron at once (negative U), and there the charge −2 lies 0.15 eV higher.", "Counting from the valence-band top, the study from r²SCAN's energies, in the same gap, has (+1/−1) unsettled at 3.04 eV; (−1/−3) at 3.20 eV. Not all of that study's levels are settled.", "At a charge of +1, it has 6 O at 2.08 Å, where Sc had 6 O at 2.10 Å. At a charge of −1, it has 6 O at 1.96 to 2.11 Å, where Sc had 6 O at 2.10 Å. At a charge of −3, it has 6 O at 1.98 to 2.13 Å, where Sc had 6 O at 2.10 Å."]}, "run_times": {"this_property": ["Our DFT code, r²SCAN single point (20 atoms, 36 k-points): 10 s on 4 vCPUs (Intel Xeon).", "Our DFT code, HSE06 single point with band energies (20 atoms, 36 k-points, bands at 5 k-points): 91 s on 16 vCPUs (Intel Xeon).", "Our DFT code, r²SCAN single point with band energies (20 atoms, 64 k-points, bands at 4 k-points): 52 s on 4 vCPUs (Intel Xeon).", "Our DFT code, r²SCAN DFPT Γ-point phonons, permittivity and Born charges with their ground state (20 atoms, 60 k-points, 144-point k-mesh for the field's response in a reduced basis): 12 min on 16 vCPUs (Intel Xeon).", "pydefect, finite-size charge corrections, 26 runs: 2 to 3 s each on 4 vCPUs (AMD EPYC), summing to 61 s.", "Its runs, timed or not, include those on the perfect crystal, and the semilocal search for the defect's structures."]}}